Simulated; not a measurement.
{"formula": "CuInSe2", "space_group": "I-42d", "property": "sound speeds, the Debye temperature, and rough estimates of the thermal conductivity", "method": {"name": "Christoffel's equation for sound, starting from the crystal as relaxed in r²SCAN", "program": "VASP 6.6.1", "run_in": "r²SCAN", "by_quantity": ["Debye temperature, longitudinal speed of sound, transverse speed of sound: r²SCAN, from the elastic constants"], "in_general": "The elastic constants, from strained cells in the ground state's own method, give the speeds and the Debye temperature. Cahill's model gives the conductivity of a glass, and Slack's formula a rough one for the crystal, with no scattering calculated and the anharmonicity guessed from Poisson's ratio. In our test on 51 measured crystals, with r²SCAN's elastic constants, Slack's was typically off by a factor of 2.6, either way. The ground state's own program gives the stresses. Our own scripts fit the elastic constants to them, and apply the published formulas."}, "values": {"longitudinal_sound_speed_of_a_polycrystal_in_km/s": 4.05, "shear_sound_speed_of_a_polycrystal_in_km/s": 2.03, "Debye_mean_of_the_sound_speeds_in_km/s": 2.25, "highest_sound_speed_in_any_direction_in_km/s": 4.32, "lowest_sound_speed_in_any_direction_in_km/s": 1.56, "acoustic_impedance_of_a_polycrystal_in_MRayl": 23.0, "Debye_temperature_from_the_elastic_constants_in_K": 231, "least_lattice_thermal_conductivity_at_300_K_by_Cahill's_model_in_W/(m_K)": 0.51, "lattice_thermal_conductivity_at_300_K_by_Slack's_formula_in_W/(m_K)": null}, "structure": {"cell": {"a": 5.8, "c": 11.665}, "sites": [["Cu", "4a", 0, 0, 0], ["In", "4b", 0, 0, 0.5], ["Se", "8d", 0.22, 0.25, 0.125]], "relaxed_in": "r²SCAN", "starting_structure": "a measured one from the Crystallography Open Database"}, "notes_on_the_results": {"notes": ["Sound, from the elastic constants by VASP's r²SCAN: in a polycrystal 4.05 km/s lengthwise and 2.03 in shear, from a bulk modulus of 61.9 GPa, a shear modulus of 23.6 GPa and a density of 5.69 g/cm³. Its acoustic impedance is 23.0 MRayl.", "The three waves' speeds in km/s are 3.77, 2.43 and 2.41 along a; 3.75, 2.43 and 2.43 along c. Over all directions they range from 1.56 to 4.32.", "Debye temperature: 231 K, from a mean speed of 2.25 km/s, which is over the single crystal's directions and weights the slowest waves most.", "Cahill's model gives 0.51 W/(m K) at 300 K for the conductivity that its lattice would have as a glass, which is roughly the least that it could have.", "In r²SCAN it is a metal, whose electrons carry and scatter heat, so Slack's estimate is left out."]}, "run_times": {"this_calculation": ["The learned potential PET-OMat, finite-difference Hessian to precondition DFT's relaxation, 4 runs (8 atoms): 15 to 16 s each on 4 vCPUs (AMD EPYC), summing to 62 s.", "VASP, r²SCAN relaxation in a fixed cell for the elastic constants, 4 runs (8 atoms, 12×12×12 k-mesh): from 18 min (3 steps) to 92 min (4 steps) on 32 vCPUs, summing to 3.0 h.", "Together these used 96 vCPU-hours."]}}